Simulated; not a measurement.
{"formula": "MgS2O6F2", "space_group": "P-3", "property": "electric field gradients and quadrupole couplings", "method": {"name": "r²SCAN+rVV10", "program": "dft", "known_error": "In our tests on 74 crystals, 83 quadrupole couplings of various elements lay typically 10% from the measured ones, and within 25% four times in five, though small ones can be far off."}, "notes": ["The gradients are for atoms at rest. Vzz is the tensor's principal value of largest size. A coupling is the size of eQVzz/h, for the isotope's tabulated quadrupole moment Q (Stone, IAEA, INDC(NDS)-0833, 2021).", "The remaining notes are on the crystal's structure and ground state.", "The gap in r²SCAN+rVV10 is typically 20 to 30% too narrow, by our tests."], "structure": {"cell": {"a": 5.038, "c": 6.515}, "sites": [["Mg", "1a", 0, 0, 0], ["S", "2d", "1/3", "2/3", 0.2345], ["O", "6g", 0.0851, 0.3654, 0.1827], ["F", "2d", "1/3", "2/3", 0.4734]], "relaxed_in": "r²SCAN+rVV10", "starting_structure": "a guess, made by putting other elements into another crystal's structure, and relaxing or resizing it with learned potentials"}, "values": {"sites": {"Mg": {"Vzz_1e21_V_per_m2": 0.051, "asymmetry": 0.0, "Vzz_axis": "along c", "isotope": "25Mg", "quadrupole_coupling_size_MHz": 0.248, "highest_NQR_line_MHz": 0.074}, "S": {"Vzz_1e21_V_per_m2": 8.02, "asymmetry": 0.0, "isotope": "33S", "quadrupole_coupling_size_MHz": 13.5, "highest_NQR_line_MHz": 6.73}, "O": {"Vzz_1e21_V_per_m2": 13.5, "asymmetry": 0.16, "isotope": "17O", "quadrupole_coupling_size_MHz": 8.38, "highest_NQR_line_MHz": 2.5}, "F": {"Vzz_1e21_V_per_m2": 24.6, "asymmetry": 0.0}}}, "ground_state": {"method": "r²SCAN+rVV10", "program": "dft", "energy_above_hull_meV_per_atom": 0, "magnetic_order": "none"}, "run_times": {"this_property": ["r²SCAN+rVV10 single point with electric field gradients (11 atoms, 288 k-points): 9 s on 4 vCPUs (AMD EPYC)."]}}